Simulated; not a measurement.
{"material": "amorphous SiO₂/largely crystalline HfO₂ with an oxide layer of 75% B and 25% P", "family": "dipole layers between amorphous silica and largely crystalline hafnia", "design": {"dopant": "P", "codopant": "B", "share": 75}, "added_cations_1e14_per_cm2": {"B": 5.44, "P": 1.81}, "method": "Learned potentials made this structure. NEP89 quenched the two films, and PET-MAD relaxed them, and then, with every mass set to 25 u, melted the middle of the stack at 5000 K, held it at 3200 K for 4.5 ps, cooled it to 1400 K in 9 ps and then to 100 K, and relaxed it. r²SCAN at 500 eV (PAW, Γ point, dipole correction) then relaxed it for up to 12 steps, towards 0.12 eV/Å. Atoms tagged 0 stayed where the potentials put them, and those tagged 2 moved as one body. The undoped stacks' and crystalline oxides' values were calculated beforehand in the DFT code, with the same PAW files. A threshold shift is the vacuum step of a blank, which is the same stack with a layer of HfO₂, less this stack's. In trials with P alone, no chain of bonds joined the silica to the hafnia in 3 of 16 cells. The shift of such a cell is that of two separate faces with the oxide between them, and not of a bonded gate stack.", "check_against_measurements": "This method missed its check: for six elements, differences between mean shifts were 0.32 V off, where 0.25 was allowed and predicting no change gives 0.44. That supports a large change's direction, and not its size. The other quantities are unchecked. No measured shift was compared for B. No measured shift was compared for P.", "limits": "There is no silicon channel, gate metal or fixed charge, and the layer was put at the interface by hand. The potentials have no explicit long-range electrostatics. PET-MAD's energies favour large dipoles more than r²SCAN's do, so it probably exaggerates differences between layers. The slab's free faces can set its gap. The melt's height is fixed by an assumed volume for each oxide, which the added thickness mostly repeats.", "note": "This is one small glass. Its step scatters from glass to glass by 0.6 to 1.2 V, depending on the layer, so only the mean of many is a prediction. A state's shares are as the DFT code divides it among the atoms, and another division would give other shares.", "zero_of_the_shifts": "The blank only adds HfO₂ to HfO₂, which should shift nothing, yet its vacuum step lies 0.26 ± 0.05 V from that of the stack with no layer, for an unknown cause. So the zero of these shifts is unsure by about that much, and those from the blank were mostly more negative than the measured ones.", "threshold_shift_of_all_cells_V": {"mean": -0.31, "standard_error": 0.099, "cells": 124, "mean_from_the_stack_with_no_layer": -0.061}, "r2SCAN": {"vacuum_step_hafnia_less_silica_eV": -2.829, "slab_gap_eV": 1.294, "highest_filled_state_shares": {"Si": 0.07, "O": 0.93, "Hf": 0.0, "B": 0.0, "P": 0.0}, "lowest_empty_state_shares": {"Si": 0.0, "O": 0.4, "Hf": 0.6, "B": 0.0, "P": 0.0}, "threshold_shift_V": 1.228, "largest_force_left_eV_per_angstrom": 2.006, "dopants": {"B": {"effective_coordination_number": 2.91, "oxygen_bond_angstrom": 1.365, "share_of_its_oxygens_on_Si": 0.19, "share_of_its_oxygens_on_Hf": 0.56}, "P": {"effective_coordination_number": 3.85, "oxygen_bond_angstrom": 1.536, "share_of_its_oxygens_on_Si": 0.0, "share_of_its_oxygens_on_Hf": 0.62}}, "Si_O_Si_bridges": 46, "oxygens_on_one_Si": 4, "O_O_bonds": 0}, "structure_from_the_learned_potentials": {"cell_angstrom": [10.5, 10.5, 29.0], "elements": "Si Si Si Si O Si O O O O O O O O Si O Si O O O O Si Si O Si O Si Si O Si O Si O O Si O O Si Si O Si O O O Si O Si O O O O O O O O Si O O O Si O O O O O O Si O O O Si O O O O Hf Hf Hf O O Hf O Hf O Hf O O Hf O O Hf Hf O O Hf Hf O O Hf Hf O O O O Hf O O Hf O Hf O O Hf O O O O O O O Hf O O O O Hf Hf O O O O O Hf Hf O O O O O O O O Hf Hf B O B O O O O B B P O B O O O B O O O O O P", "tags": "1011010101001010100110011001000000101001000111001101111100101101010111101222222221111221111221211111112211122121212122121112112122111222121222221111111111111111111111", "positions_angstrom": [[3.761, 0.159, 11.58], [0.029, 0.477, 6.22], [5.173, 2.758, 12.122], [1.336, 0.979, 9.837], [0.359, 4.674, 5.58], [9.28, 2.477, 10.939], [9.82, 3.483, 7.603], [8.408, 1.348, 11.637], [0.684, 6.24, 7.79], [6.903, 9.621, 11.884], [0.181, 1.954, 5.568], [3.672, 9.9, 7.872], [10.041, 7.685, 9.949], [10.15, 7.222, 5.592], [4.667, 3.932, 9.491], [7.643, 7.976, 5.669], [10.263, 6.241, 9.198], [6.54, 6.491, 7.468], [8.519, 3.264, 5.3], [4.604, 10.308, 10.236], [1.182, 7.977, 12.013], [5.299, 6.483, 8.479], [2.772, 0.63, 7.27], [6.486, 2.892, 13.046], [8.205, 10.264, 11.291], [7.267, 3.893, 7.522], [9.726, 9.904, 8.741], [3.152, 4.857, 11.721], [4.418, 3.445, 7.971], [9.18, 8.419, 6.096], [9.658, 9.838, 5.42], [4.358, 3.107, 6.401], [4.987, 6.878, 5.389], [2.139, 1.494, 8.498], [0.283, 4.728, 12.022], [1.559, 10.446, 6.428], [3.469, 9.228, 12.341], [0.732, 6.16, 6.16], [6.57, 6.749, 5.879], [5.25, 8.002, 9.041], [3.713, 6.039, 6.052], [9.44, 8.628, 7.715], [3.912, 6.239, 7.656], [5.382, 2.871, 10.502], [4.116, 9.128, 9.241], [3.295, 6.479, 11.904], [8.556, 4.02, 8.477], [9.779, 0.637, 7.664], [4.469, 1.327, 12.445], [6.873, 2.074, 15.233], [2.232, 6.563, 5.659], [0.171, 2.002, 10.246], [5.556, 5.304, 9.535], [9.648, 9.633, 11.81], [8.362, 3.177, 9.807], [10.151, 8.152, 11.516], [7.074, 5.351, 5.229], [8.817, 5.601, 8.8], [9.67, 3.579, 12.054], [9.993, 3.36, 5.991], [0.337, 5.391, 10.502], [2.334, 0.781, 11.084], [3.708, 4.437, 5.704], [0.668, 10.027, 9.481], [3.584, 1.677, 6.312], [1.786, 4.226, 12.268], [7.146, 3.866, 5.897], [3.261, 4.388, 10.164], [2.894, 8.307, 9.976], [8.427, 10.132, 9.654], [2.735, 7.981, 11.567], [5.812, 2.971, 5.667], [0.942, 5.517, 20.14], [0.753, 6.65, 23.718], [7.757, 6.65, 23.711], [4.256, 0.031, 22.241], [6.005, 2.695, 23.341], [7.756, 0.033, 22.242], [6.006, 4.166, 21.948], [9.508, 6.694, 21.756], [9.505, 2.695, 23.348], [6.07, 0.496, 18.166], [7.597, 0.897, 16.548], [5.786, 3.127, 18.204], [9.605, 6.208, 19.57], [6.007, 6.694, 21.755], [9.506, 4.166, 21.957], [5.811, 1.725, 19.708], [7.18, 9.489, 16.214], [3.989, 2.79, 19.905], [5.498, 5.685, 15.85], [7.756, 5.281, 22.238], [7.752, 3.843, 23.768], [1.32, 6.998, 16.021], [0.756, 5.283, 22.244], [4.144, 4.255, 18.517], [4.284, 0.254, 20.085], [8.515, 2.379, 17.742], [7.591, 4.086, 18.414], [2.229, 1.7, 19.607], [0.548, 2.691, 19.599], [5.908, 5.571, 17.906], [2.502, 1.446, 21.758], [2.505, 9.419, 21.957], [9.524, 9.258, 19.68], [0.597, 0.154, 20.131], [0.037, 5.552, 13.428], [0.754, 0.033, 22.244], [6.008, 1.443, 21.758], [6.061, 6.974, 19.534], [2.502, 6.697, 21.76], [2.759, 0.593, 17.96], [4.256, 5.282, 22.24], [6.642, 7.234, 15.796], [4.257, 6.648, 23.714], [6.551, 4.384, 14.908], [9.505, 9.417, 21.952], [4.256, 3.84, 23.766], [4.296, 8.052, 19.737], [6.006, 9.415, 21.951], [4.453, 9.656, 18.317], [8.039, 0.116, 20.162], [7.613, 5.428, 20.07], [0.755, 1.4, 23.719], [7.676, 2.803, 20.024], [9.359, 1.717, 19.549], [2.506, 2.695, 23.344], [8.158, 7.803, 19.453], [7.754, 9.092, 23.769], [0.752, 9.093, 23.769], [0.466, 7.845, 19.424], [3.099, 1.812, 15.864], [2.403, 7.02, 19.701], [2.504, 7.945, 23.345], [4.256, 9.09, 23.768], [0.756, 3.843, 23.771], [3.793, 6.896, 15.864], [7.756, 1.4, 23.718], [4.259, 5.584, 20.052], [4.255, 1.398, 23.713], [2.506, 4.168, 21.955], [9.505, 1.446, 21.762], [6.006, 7.944, 23.341], [9.505, 7.944, 23.342], [0.196, 7.81, 15.721], [4.314, 4.089, 12.563], [3.3, 0.689, 16.652], [5.945, 8.247, 17.84], [2.675, 5.926, 17.912], [9.151, 5.244, 17.966], [1.599, 3.87, 15.521], [9.861, 10.074, 16.673], [6.648, 3.105, 14.375], [2.634, 7.067, 16.812], [0.036, 8.886, 16.544], [9.873, 6.707, 13.562], [9.874, 7.461, 14.735], [9.404, 0.412, 15.761], [2.702, 8.277, 17.767], [6.626, 8.349, 16.572], [4.12, 10.189, 16.354], [2.49, 3.167, 17.874], [4.029, 4.136, 16.34], [9.503, 10.406, 18.026], [9.23, 7.188, 12.461], [2.674, 3.273, 16.288]]}, "structure_after_r2SCAN": {"cell_angstrom": [10.5, 10.5, 29.0], "elements": "Si Si Si Si O Si O O O O O O O O Si O Si O O O O Si Si O Si O Si Si O Si O Si O O Si O O Si Si O Si O O O Si O Si O O O O O O O O Si O O O Si O O O O O O Si O O O Si O O O O Hf Hf Hf O O Hf O Hf O Hf O O Hf O O Hf Hf O O Hf Hf O O Hf Hf O O O O Hf O O Hf O Hf O O Hf O O O O O O O Hf O O O O Hf Hf O O O O O Hf Hf O O O O O O O O Hf Hf B O B O O O O B B P O B O O O B O O O O O P", "tags": "1011010101001010100110011001000000101001000111001101111100101101010111101222222221111221111221211111112211122121212122121112112122111222121222221111111111111111111111", "positions_angstrom": [[3.721, 0.162, 11.571], [0.029, 0.477, 6.22], [5.182, 2.72, 12.054], [1.327, 0.936, 9.801], [0.359, 4.674, 5.58], [9.27, 2.384, 10.883], [9.82, 3.483, 7.603], [8.399, 1.303, 11.64], [0.684, 6.24, 7.79], [6.922, 9.602, 12.0], [0.181, 1.954, 5.568], [3.672, 9.9, 7.872], [10.13, 7.637, 9.925], [10.15, 7.222, 5.592], [4.702, 3.94, 9.461], [7.643, 7.976, 5.669], [10.284, 6.203, 9.172], [6.54, 6.491, 7.468], [8.519, 3.264, 5.3], [4.577, 10.311, 10.248], [1.18, 7.874, 12.034], [5.299, 6.483, 8.479], [2.772, 0.63, 7.27], [6.487, 2.906, 13.019], [8.176, 10.186, 11.344], [7.267, 3.893, 7.522], [9.726, 9.904, 8.741], [3.217, 4.923, 11.74], [4.418, 3.445, 7.971], [9.18, 8.419, 6.096], [9.658, 9.838, 5.42], [4.358, 3.107, 6.401], [4.987, 6.878, 5.389], [2.139, 1.494, 8.498], [0.341, 4.602, 11.914], [1.559, 10.446, 6.428], [3.409, 9.263, 12.372], [0.732, 6.16, 6.16], [6.57, 6.749, 5.879], [5.235, 7.993, 9.061], [3.713, 6.039, 6.052], [9.44, 8.628, 7.715], [3.912, 6.239, 7.656], [5.416, 2.873, 10.478], [4.113, 9.131, 9.239], [3.385, 6.523, 11.926], [8.556, 4.02, 8.477], [9.779, 0.637, 7.664], [4.407, 1.374, 12.426], [6.885, 0.943, 14.499], [2.232, 6.563, 5.659], [0.125, 1.923, 10.143], [5.575, 5.305, 9.538], [9.689, 9.591, 11.798], [8.349, 3.175, 9.813], [10.157, 8.117, 11.478], [7.074, 5.351, 5.229], [8.817, 5.601, 8.8], [9.788, 3.415, 12.005], [9.993, 3.36, 5.991], [0.387, 5.279, 10.421], [2.303, 0.795, 11.078], [3.708, 4.437, 5.704], [0.699, 9.978, 9.436], [3.584, 1.677, 6.312], [1.876, 4.275, 12.295], [7.146, 3.866, 5.897], [3.334, 4.365, 10.23], [2.889, 8.32, 10.0], [8.457, 10.1, 9.691], [2.73, 7.998, 11.583], [5.812, 2.971, 5.667], [1.01, 4.506, 19.282], [0.836, 5.624, 22.833], [7.84, 5.624, 22.826], [4.339, -0.995, 21.355], [6.088, 1.67, 22.456], [7.839, -0.993, 21.357], [6.089, 3.14, 21.063], [9.591, 5.669, 20.87], [9.588, 1.669, 22.462], [6.222, -0.543, 17.316], [7.768, -0.296, 15.667], [5.812, 2.121, 17.345], [9.665, 5.171, 18.667], [6.09, 5.668, 20.87], [9.59, 3.141, 21.071], [5.913, 0.747, 18.81], [7.362, 8.316, 15.354], [4.044, 1.778, 19.04], [5.468, 4.578, 14.755], [7.839, 4.255, 21.352], [7.835, 2.817, 22.883], [1.377, 6.234, 15.284], [0.839, 4.257, 21.358], [4.185, 3.227, 17.601], [4.388, -0.761, 19.226], [8.569, 1.329, 16.8], [7.668, 3.078, 17.229], [2.323, 0.654, 18.717], [0.624, 1.63, 18.739], [5.749, 4.608, 16.958], [2.586, 0.421, 20.873], [2.588, 8.393, 21.072], [9.64, 8.245, 18.802], [0.738, -0.919, 19.268], [-0.085, 5.401, 13.264], [0.837, -0.993, 21.358], [6.091, 0.417, 20.872], [6.121, 5.883, 18.595], [2.585, 5.672, 20.874], [2.906, -0.481, 17.118], [4.339, 4.256, 21.354], [6.56, 6.138, 14.859], [4.34, 5.622, 22.828], [7.134, 3.243, 15.236], [9.588, 8.392, 21.066], [4.34, 2.815, 22.881], [4.429, 7.025, 18.931], [6.09, 8.39, 21.066], [4.605, 8.618, 17.485], [8.147, -0.898, 19.301], [7.657, 4.415, 19.116], [0.838, 0.375, 22.833], [7.74, 1.821, 19.056], [9.384, 0.742, 18.653], [2.589, 1.669, 22.458], [8.289, 6.792, 18.538], [7.837, 8.066, 22.883], [0.836, 8.067, 22.884], [0.559, 6.81, 18.501], [3.127, 0.683, 14.994], [2.509, 5.98, 18.832], [2.588, 6.92, 22.46], [4.339, 8.064, 22.882], [0.839, 2.817, 22.886], [3.815, 5.819, 14.996], [7.839, 0.374, 22.832], [4.273, 4.538, 19.174], [4.338, 0.373, 22.827], [2.589, 3.142, 21.069], [9.588, 0.42, 20.876], [6.089, 6.918, 22.456], [9.588, 6.918, 22.456], [0.462, 7.297, 15.243], [4.459, 4.172, 12.638], [3.405, -0.411, 15.792], [6.052, 7.188, 16.953], [2.646, 4.865, 17.024], [9.314, 4.185, 17.074], [1.583, 2.698, 14.656], [10.215, 9.366, 15.919], [6.912, 2.266, 14.235], [2.726, 6.052, 15.994], [0.716, 8.421, 15.922], [9.735, 6.535, 13.37], [9.818, 7.204, 14.584], [9.658, -0.472, 14.941], [2.926, 7.211, 16.983], [6.687, 7.228, 15.666], [4.256, 9.106, 15.514], [2.56, 2.08, 16.979], [4.059, 3.022, 15.393], [9.564, 9.501, 17.198], [9.16, 7.112, 12.303], [2.703, 2.148, 15.387]]}, "run_times": ["melt and quench of 2 cells with the learned potential PET-MAD, 64 runs (166 atoms): 1,981 to 5,864 s each on 4 vCPUs (AMD EPYC, Intel Xeon).", "r²SCAN relaxation, 127 runs (166 atoms): 99 to 917 s each on 16 vCPUs (AMD EPYC, Intel Xeon).", "HSE06 single point, 4 runs (166 atoms): 399 to 1,049 s each on 16 vCPUs (AMD EPYC, Intel Xeon)."]}